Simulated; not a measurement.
{"formula": "CaAs2O6", "space_group": "P-31m", "property": "lattice thermal conductivity", "of": {"temperature_K": 600}, "method": {"name": "the phonons' Boltzmann equation with three-phonon, four-phonon and isotope scattering, and wave-like tunnelling between branches, on forces from r²SCAN", "program": "The DFT code, phono3py 4.13 and FourPhonon 1.3, with our own scripts for the force constants", "known_error": "In our test of r²SCAN near 300 K on 44 crystals that are bonded in three dimensions, it lay typically 13% above single crystals' measured values and 50% above polycrystals', and one in ten was off by a factor of 2."}, "notes": ["The crystal is taken as perfectly ordered, and any mixing of its elements on one kind of site, as in a solid solution, would usually lower the conductivity, and greatly if their masses differ widely.", "The conductivity is a mean over directions, for the perfect lattice as it is at 0 K, whether or not that survives to this temperature.", "The force constants were fitted to the forces in 100 randomly displaced supercells, with Born charges found by perturbation theory with r²SCAN.", "The strongest bonds set the cubic forces' share, which says little of a loosely held atom.", "The carriers' medians are weighted by the heat that each mode carries, and that of the free path needn't be the product of the other two. These medians follow whichever modes still carry the heat, so more scattering can raise them.", "The carriers' speed along a direction is only its part that way, and the figures that name no direction are of the mean.", "Branches are counted from the lowest at each wavevector.", "The phonons' mesh has 1,089 wavevectors, and a listed mode's share of the heat is that of all its equivalent wavevectors together. The modes nearest Γ also stand for the longer waves that the mesh misses, so their shares, and those of the lowest frequencies, depend on the mesh.", "Tunnelling between branches is in the conductivity, and is left out of the shares of the heat and of the medians.", "The grains' walls are taken to scatter every phonon. The values by axis within one grain have the bulk crystal's tunnelling.", "Wavevectors q are in the reciprocal axes of the conventional cell.", "The remaining notes are on the crystal's structure and ground state.", "The gap in r²SCAN is typically 20 to 30% too narrow, by our tests."], "values": {"conductivity_W_per_m_K": 8.0, "conductivity_by_axis_W_per_m_K": {"a": 10, "b": 10, "c": 3.7}, "isotopically_pure_conductivity_W_per_m_K": 8.0, "conductivity_in_100_nm_grains_W_per_m_K": 6.4, "conductivity_by_axis_within_one_100_nm_grain_W_per_m_K": {"a": 8.2, "b": 8.2, "c": 2.9}, "frequency_below_which_heat_is_carried_in_100_nm_grains_cm-1": {"50%": 123, "90%": 382}, "percent_of_heat_by_the_lowest_three_branches_in_100_nm_grains": 69, "lattice_thermal_diffusivity_mm2_per_s": 2.5, "isochoric_heat_capacity_MJ_per_m3_K": 3.24, "heat_carriers": {"median_free_path_nm": 14, "median_speed_km_per_s": 3.7, "median_lifetime_ps": 4.0, "percent_of_heat_capacity_that_carries_half_the_heat": 2.0}, "heat_carriers_along_the_best_direction": {"median_speed_km_per_s": 3.1, "median_lifetime_ps": 4.0, "percent_of_heat_capacity_that_carries_half_the_heat": 1.2}, "heat_carriers_along_the_worst_direction": {"median_speed_km_per_s": 2.2, "median_lifetime_ps": 5.7, "percent_of_heat_capacity_that_carries_half_the_heat": 0.64}, "frequency_below_which_heat_is_carried_cm-1": {"50%": 113, "90%": 360}, "percent_of_heat_by_frequency_cm-1": {"0 to 50": 11, "50 to 100": 29, "100 to 150": 29, "150 to 200": 11, "200 to 250": 4, "250 to 300": 3, "300 to 350": 2, "350 to 400": 4, "400 to 450": 2, "over 450": 4}, "percent_of_heat_by_branch": {"1": 18, "2": 23, "3": 33, "4": 3, "5": 3, "6": 1, "7 to 27": 18}, "modes_that_carry_the_most_heat": [{"branch": 3, "at": "q = (1/11, 0, 0)", "equivalent_wavevectors": 6, "frequency_cm-1": 61, "speed_km_per_s": 8.3, "lifetime_ps": 19, "percent_of_heat": 6.6}, {"branch": 3, "at": "q = (1/11, 0, 1/9)", "equivalent_wavevectors": 12, "frequency_cm-1": 70, "speed_km_per_s": 7.4, "lifetime_ps": 6.6, "percent_of_heat": 3.3}, {"branch": 2, "at": "q = (1/11, 0, 1/9)", "equivalent_wavevectors": 12, "frequency_cm-1": 41, "speed_km_per_s": 3.9, "lifetime_ps": 23, "percent_of_heat": 3.2}, {"branch": 1, "at": "q = (1/11, 0, 1/9)", "equivalent_wavevectors": 12, "frequency_cm-1": 40, "speed_km_per_s": 4.6, "lifetime_ps": 13, "percent_of_heat": 2.5}, {"branch": 3, "at": "q = (1/11, 1/11, 0)", "equivalent_wavevectors": 6, "frequency_cm-1": 104, "speed_km_per_s": 8.1, "lifetime_ps": 7.8, "percent_of_heat": 2.0}, {"branch": 3, "at": "q = (2/11, 0, 1/9)", "equivalent_wavevectors": 12, "frequency_cm-1": 122, "speed_km_per_s": 7.5, "lifetime_ps": 5.0, "percent_of_heat": 1.9}, {"branch": 2, "at": "q = (1/11, 0, 0)", "equivalent_wavevectors": 6, "frequency_cm-1": 35, "speed_km_per_s": 4.8, "lifetime_ps": 14, "percent_of_heat": 1.7}, {"branch": 3, "at": "q = (1/11, 1/11, 1/9)", "equivalent_wavevectors": 6, "frequency_cm-1": 101, "speed_km_per_s": 7.1, "lifetime_ps": 8.8, "percent_of_heat": 1.6}], "heat_capacity_weighted_anharmonic_linewidth_percent_of_frequency": 1.9, "cubic_forces_at_classical_thermal_displacements_percent_of_harmonic": 15, "four_phonon_percent_of_heat_carrying_phonons_scattering": 7, "tunnelling_percent_of_conductivity": 6}, "structure": {"cell": {"a": 4.841, "c": 5.098}, "sites": [["Ca", "1a", 0, 0, 0], ["As", "2d", "1/3", "2/3", 0.5], ["O", "6k", 0.3769, 0, 0.2981]], "relaxed_in": "r²SCAN", "starting_structure": "a calculated one from the Materials Project"}, "ground_state": {"method": "r²SCAN", "program": "dft", "energy_above_hull_meV_per_atom": 0, "magnetic_order": "none"}, "notes_on_the_results": {"notes": ["The conductivity would be 7% higher without four-phonon scattering, and unchanged in the relaxation-time approximation.", "Our own correction for the longest sound waves, which phono3py's mesh samples poorly, gives 8% of the conductivity.", "Tunnelling isn't calculated again for the mean values without four-phonon scattering, with one isotope of each element and in grains, but is held at 0.47 W/(m K).", "By the fitted force constants, the lowest optical mode at Γ is 194 cm⁻¹, moving the atoms mostly perpendicular to c, with 85% of its kinetic energy on Ca; and the lowest mode of the waves that double the cell, at A, is 79 cm⁻¹, moving the atoms mostly perpendicular to c, with 62% of its kinetic energy on As and 38% on O.", "A separate calculation of its harmonic spectrum, by frozen waves, found no imaginary mode at its own wavevectors."]}, "run_times": {"this_property": ["Drawing of randomly displaced supercells: 2 s on 4 vCPUs (AMD EPYC).", "r²SCAN single point, 104 runs: from 7 s (27 atoms, 9 k-points) to 31 s (45 atoms, 12 k-points) on 4 vCPUs (AMD EPYC), summing to 27 min.", "r²SCAN DFPT permittivity and Born charges with their ground state (9 atoms, 5×5×5 k-mesh, further k-points of its own for the field's response): 15 s on 4 vCPUs (AMD EPYC).", "phono3py and FourPhonon, phonon Boltzmann transport with three-phonon scattering and randomly sampled four-phonon processes, after a fit of force constants to given forces (9 atoms, 1,089 three-phonon q-points): 4.0 min on 16 vCPUs (Intel Xeon).", "Together these used 2.9 vCPU-hours."]}}